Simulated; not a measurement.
{"formula": "K2SnS6O21", "space_group": "P-3", "property": "orbital make-up of the electronic states", "method": {"name": "r²SCAN, with Löwdin's projections of the states", "program": "our DFT code", "known_error": "In our tests on 61 crystals, our DFT code and VASP agreed within 0.05 eV on a centre and 1 point on a share nine times in ten, but another choice of orbitals often changes a share by 10 to 60% of itself, and typically moves a centre by 0.1 eV, or by 0.3 for an early metal's d and 0.7 for a metal's p."}, "notes": ["Our DFT code projects the states on free atoms' orbitals, made orthogonal by Löwdin's method, and our own script averages over energy, so counts and shares are approximate.", "A shell's centre is the mean energy of the middle 80% of its filled states, over all its element's atoms, and its marks are the means around their 10% and 90% points. Its count includes its share of the bonds, so a formally empty shell has one too.", "Energies are from the valence-band top, and states are counted down to −12 eV, or −17 for K 3p and Sn 5s. A shell may have gaps between its marks, so its centre is a mean and needn't be a level. Weight in a distant band can pull a mark far out, and the centre too.", "The shares of the highest filled and the lowest empty state are means over any states that are degenerate with them. Those within 0.3 eV can differ, since a flatter band nearby can outweigh that state.", "The rest of the states lies in shells that aren't named, such as most elements' outer s, or in no orbital, as between the atoms. Most metals' empty p shells aren't projected on, so their neighbours' counts and shares take in part of that weight.", "These states are calculated without spin–orbit coupling, which would split Sn 5p.", "The remaining notes are on the crystal's structure and ground state.", "The gap in r²SCAN is typically 20 to 30% too narrow, by our tests."], "caution": "Some of these results are doubtful; see the notes after them.", "values": {"filled_shells": {"K 3p": {"electrons_per_atom": 6.0, "centre_eV": -10.05, "lower_mark_eV": -10.3, "upper_mark_eV": -9.9}, "Sn 5s": {"electrons_per_atom": 0.6, "centre_eV": -9.03, "lower_mark_eV": -10.5, "upper_mark_eV": -3.1}, "Sn 5p": {"electrons_per_atom": 1.0, "centre_eV": -6.76, "lower_mark_eV": -9.2, "upper_mark_eV": -2.3}, "S 3p": {"electrons_per_atom": 1.4, "centre_eV": -6.22, "lower_mark_eV": -10.7, "upper_mark_eV": -2.7}, "O 2p": {"electrons_per_atom": 4.8, "centre_eV": -2.77, "lower_mark_eV": -7.1, "upper_mark_eV": -0.4}}, "shares_within_0.3_eV_of_the_valence_band_top_percent": {"O 2p": 98, "the rest": 1}, "shares_within_0.3_eV_of_the_conduction_band_bottom_percent": {"Sn 5s": 47, "O 2p": 25, "S 3p": 5, "the rest": 22}, "shares_of_the_highest_filled_state_percent": {"O 2p": 99, "the rest": 1}, "shares_of_the_lowest_empty_state_percent": {"Sn 5s": 44, "O 2p": 22, "S 3p": 4, "the rest": 30}}, "structure": {"cell": {"a": 9.907, "c": 10.766}, "sites": [["K", "2d", "1/3", "2/3", 0.0591], ["K", "2d", "1/3", "2/3", 0.636], ["Sn", "2c", 0, 0, 0.2595], ["S", "6g", 0.0574, 0.3372, 0.8437], ["S", "6g", 0.1669, 0.8096, 0.3528], ["O", "6g", 0.0024, 0.6658, 0.2995], ["O", "6g", 0.0495, 0.6553, 0.0724], ["O", "6g", 0.053, 0.1836, 0.8557], ["O", "6g", 0.063, 0.1894, 0.3712], ["O", "6g", 0.1505, 0.4342, 0.2602], ["O", "6g", 0.1818, 0.7529, 0.4704], ["O", "6g", 0.2133, 0.4648, 0.8381]], "relaxed_in": "r²SCAN", "starting_structure": "a calculated one from the Materials Project"}, "ground_state": {"method": "r²SCAN", "program": "our DFT code", "energy_above_hull_meV_per_atom": 0, "magnetic_order": "none"}, "notes_on_the_results": {"notes": ["What a shell has below the lowest energy that is counted, as in the 2s bands of N, O and F, is left out, so its count can be short. That limit may run through a band here, so the marks and centres of S 3p may depend on it.", "The highest energy at which K 3p holds most of the states is −9.84 eV, and the next band begins 1.20 eV above that."]}, "run_times": {"this_property": ["Our DFT code, r²SCAN single point with density of states (60 atoms, 3×3×3 k-mesh, 294-point k-mesh for the density of states): 1.9 min on 16 vCPUs (AMD EPYC)."]}}